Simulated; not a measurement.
{"material": "amorphous SiO₂/largely crystalline HfO₂ with an oxide layer of 75% P and 25% Ta", "family": "dipole layers between amorphous silica and largely crystalline hafnia", "design": {"dopant": "Ta", "codopant": "P", "share": 75}, "added_cations_1e14_per_cm2": {"P": 5.44, "Ta": 1.81}, "method": "Learned potentials made this structure. NEP89 quenched the two films, and PET-MAD relaxed them, and then, with every mass set to 25 u, melted the middle of the stack at 5000 K, held it at 3200 K for 4.5 ps, cooled it to 1400 K in 9 ps and then to 100 K, and relaxed it. r²SCAN at 500 eV (PAW, Γ point, dipole correction) then relaxed it for up to 12 steps, towards 0.12 eV/Å. Atoms tagged 0 stayed where the potentials put them, and those tagged 2 moved as one body. The undoped stacks' and crystalline oxides' values were calculated beforehand in the DFT code, with the same PAW files. A threshold shift is the vacuum step of a blank, which is the same stack with a layer of HfO₂, less this stack's. In trials with P alone, no chain of bonds joined the silica to the hafnia in 3 of 16 cells. The shift of such a cell is that of two separate faces with the oxide between them, and not of a bonded gate stack.", "check_against_measurements": "This method missed its check: for six elements, differences between mean shifts were 0.32 V off, where 0.25 was allowed and predicting no change gives 0.44. That supports a large change's direction, and not its size. The other quantities are unchecked.", "limits": "There is no silicon channel, gate metal or fixed charge, and the layer was put at the interface by hand. The potentials have no explicit long-range electrostatics. PET-MAD's energies favour large dipoles more than r²SCAN's do, so it probably exaggerates differences between layers. The slab's free faces can set its gap. The melt's height is fixed by an assumed volume for each oxide, which the added thickness mostly repeats.", "note": "This is one small glass. Its step scatters from glass to glass by 0.6 to 1.2 V, depending on the layer, so only the mean of many is a prediction. A state's shares are as the DFT code divides it among the atoms, and another division would give other shares.", "zero_of_the_shifts": "The blank only adds HfO₂ to HfO₂, which should shift nothing, yet its vacuum step lies 0.26 ± 0.05 V from that of the stack with no layer, for an unknown cause. So the zero of these shifts is unsure by about that much, and those from the blank were mostly more negative than the measured ones.", "r2SCAN": {"vacuum_step_hafnia_less_silica_eV": -1.768, "slab_gap_eV": 3.965, "highest_filled_state_shares": {"Si": 0.0, "O": 0.95, "Hf": 0.05, "Ta": 0.0, "P": 0.0}, "lowest_empty_state_shares": {"Si": 0.0, "O": 0.33, "Hf": 0.08, "Ta": 0.57, "P": 0.02}, "threshold_shift_V": 0.295, "largest_force_left_eV_per_angstrom": 0.075, "dopants": {"P": {"effective_coordination_number": 3.9, "oxygen_bond_angstrom": 1.538, "share_of_its_oxygens_on_Si": 0.23, "share_of_its_oxygens_on_Hf": 0.36}, "Ta": {"effective_coordination_number": 4.52, "oxygen_bond_angstrom": 1.909, "share_of_its_oxygens_on_Si": 0.0, "share_of_its_oxygens_on_Hf": 0.5}}, "Si_O_Si_bridges": 44, "oxygens_on_one_Si": 8, "O_O_bonds": 0}, "structure_from_the_learned_potentials": {"cell_angstrom": [10.5, 10.5, 30.0], "elements": "Si Si O O O O O Si O O Si O O O Si O O O Si O O Si Si O O O O Si O O O O Si O Si O Si O Si O O O O O Si O Si Si Si O O Si Si O O O O O O Si O O O O O Si O Si Si O Si O O O O Hf O Hf Hf Hf O O O O O O Hf Hf Hf O O O Hf Hf Hf O O O O O Hf O O O O Hf Hf O O Hf O Hf O O O Hf Hf O O O Hf Hf O O Hf O Hf Hf O Hf O Hf O O O O O O O O O O O O Ta P O O P Ta O O O O O O P O O P O O O O P O O O P O O O", "tags": "0001110101000000110010010001101100011110110111111000000001011011000101102221221221121121121221121121222211112222121212121211112221221111111122221111111111111111111111111111", "positions_angstrom": [[7.484, 8.54, 6.081], [7.099, 0.85, 6.069], [1.597, 6.34, 5.738], [5.808, 1.003, 11.926], [5.645, 3.652, 11.913], [8.276, 10.428, 11.359], [4.735, 9.194, 8.747], [1.457, 8.67, 11.351], [6.748, 2.186, 5.203], [0.238, 0.685, 10.764], [2.865, 2.581, 6.206], [6.34, 3.605, 7.313], [8.898, 7.745, 6.127], [1.711, 3.65, 5.769], [1.023, 4.974, 6.38], [5.766, 0.5, 6.969], [4.302, 6.748, 10.553], [8.141, 4.73, 11.785], [5.43, 6.338, 5.844], [4.28, 2.982, 5.566], [7.523, 2.425, 10.59], [6.027, 9.98, 8.219], [9.657, 0.68, 7.899], [10.057, 3.06, 11.337], [5.428, 6.012, 7.459], [2.886, 7.628, 7.695], [1.308, 4.886, 7.982], [4.769, 2.27, 11.852], [1.89, 6.388, 9.903], [9.919, 5.189, 6.188], [6.596, 0.284, 9.467], [0.197, 5.305, 12.63], [6.574, 5.019, 8.096], [10.076, 2.051, 8.694], [5.82, 3.424, 5.772], [1.693, 2.81, 10.013], [7.048, 0.895, 10.875], [3.66, 2.261, 13.03], [1.708, 5.904, 12.823], [6.456, 7.503, 5.415], [4.133, 2.153, 10.339], [10.039, 5.275, 10.055], [7.07, 8.876, 7.629], [1.744, 7.433, 12.314], [6.97, 3.908, 11.004], [6.565, 4.731, 9.668], [9.736, 4.626, 11.516], [3.037, 2.065, 14.531], [9.623, 10.032, 10.543], [3.097, 2.569, 7.805], [2.08, 8.963, 5.609], [1.762, 10.338, 6.44], [2.645, 7.499, 6.091], [8.332, 1.097, 7.089], [2.472, 10.2, 7.883], [7.482, 9.965, 5.269], [10.321, 6.966, 8.139], [2.426, 8.944, 10.096], [4.007, 6.961, 5.401], [0.617, 5.885, 9.047], [4.08, 1.219, 15.429], [2.395, 1.121, 5.685], [9.35, 9.993, 8.948], [3.583, 4.551, 9.507], [0.201, 0.15, 6.769], [9.241, 6.435, 7.018], [7.943, 5.784, 7.709], [0.241, 2.18, 10.185], [3.154, 8.936, 8.617], [10.368, 8.657, 10.964], [3.136, 2.975, 9.363], [5.884, 4.93, 5.117], [5.682, 4.224, 22.867], [5.684, 7.725, 22.86], [8.21, 0.731, 23.061], [0.291, 7.795, 20.775], [8.207, 7.729, 23.058], [4.425, 0.725, 24.444], [2.884, 9.36, 19.349], [9.675, 4.227, 24.456], [2.955, 7.722, 23.051], [0.727, 2.98, 19.057], [4.636, 2.139, 20.236], [0.435, 0.738, 22.863], [6.497, 7.586, 18.968], [1.497, 6.186, 21.067], [4.427, 4.223, 24.45], [6.059, 0.674, 20.684], [3.743, 9.923, 16.105], [5.715, 2.477, 24.824], [8.091, 2.583, 14.694], [0.431, 4.225, 22.873], [9.676, 7.728, 24.445], [5.291, 7.586, 17.278], [7.825, 6.001, 19.358], [3.276, 2.471, 24.879], [1.404, 7.852, 19.066], [1.836, 9.445, 16.975], [0.467, 9.48, 24.807], [5.153, 8.681, 15.684], [1.844, 9.476, 23.34], [0.433, 7.724, 22.862], [2.959, 0.728, 23.054], [3.277, 9.473, 24.865], [7.505, 10.488, 19.02], [0.693, 0.897, 20.762], [5.569, 3.975, 20.74], [8.352, 4.106, 19.589], [8.526, 5.983, 24.878], [9.679, 0.729, 24.448], [5.686, 0.735, 22.865], [1.84, 2.475, 23.353], [9.296, 9.004, 17.673], [5.715, 9.476, 24.812], [3.858, 7.468, 20.022], [7.092, 5.977, 23.349], [2.837, 2.817, 19.35], [8.207, 4.228, 23.07], [4.531, 9.813, 20.565], [3.277, 5.978, 24.876], [2.591, 6.073, 19.341], [7.094, 9.48, 23.348], [2.198, 0.749, 19.224], [3.531, 6.713, 17.462], [5.622, 7.97, 20.78], [9.106, 6.926, 20.405], [4.424, 7.722, 24.439], [1.839, 5.972, 23.352], [8.528, 9.478, 24.876], [2.656, 5.21, 16.14], [0.466, 5.98, 24.824], [7.091, 2.479, 23.355], [6.946, 9.426, 21.298], [9.415, 1.77, 20.546], [1.601, 9.496, 21.181], [6.855, 2.478, 21.252], [6.477, 5.921, 21.048], [6.864, 6.704, 16.329], [1.71, 0.988, 14.344], [4.366, 9.378, 17.979], [8.528, 2.478, 24.883], [5.715, 5.976, 24.816], [0.467, 2.475, 24.827], [2.956, 4.224, 23.067], [0.342, 8.384, 16.481], [1.625, 9.98, 13.969], [1.56, 9.925, 12.444], [9.07, 3.227, 17.009], [8.33, 6.352, 16.213], [9.46, 2.73, 18.928], [5.901, 4.691, 18.608], [4.442, 2.826, 17.795], [2.874, 9.243, 14.406], [1.089, 6.758, 16.493], [4.736, 4.834, 16.303], [2.733, 5.088, 11.79], [5.376, 3.917, 17.338], [2.274, 5.846, 14.296], [2.306, 4.508, 18.058], [8.084, 3.441, 15.86], [8.322, 4.975, 15.413], [0.419, 9.314, 14.694], [1.916, 2.392, 21.226], [3.67, 4.532, 20.274], [3.252, 5.751, 10.452], [6.659, 3.331, 16.645], [9.8, 9.712, 19.981], [9.184, 7.385, 15.521], [8.966, 10.13, 18.722], [9.612, 0.887, 18.1], [2.509, 3.361, 15.288], [8.878, 6.062, 17.613]]}, "structure_after_r2SCAN": {"cell_angstrom": [10.5, 10.5, 30.0], "elements": "Si Si O O O O O Si O O Si O O O Si O O O Si O O Si Si O O O O Si O O O O Si O Si O Si O Si O O O O O Si O Si Si Si O O Si Si O O O O O O Si O O O O O Si O Si Si O Si O O O O Hf O Hf Hf Hf O O O O O O Hf Hf Hf O O O Hf Hf Hf O O O O O Hf O O O O Hf Hf O O Hf O Hf O O O Hf Hf O O O Hf Hf O O Hf O Hf Hf O Hf O Hf O O O O O O O O O O O O Ta P O O P Ta O O O O O O P O O P O O O O P O O O P O O O", "tags": "0001110101000000110010010001101100011110110111111000000001011011000101102221221221121121121221121121222211112222121212121211112221221111111122221111111111111111111111111111", "positions_angstrom": [[7.484, 8.54, 6.081], [7.099, 0.85, 6.069], [1.597, 6.34, 5.738], [5.896, 0.99, 11.9], [5.742, 3.639, 11.903], [8.351, 10.43, 11.341], [4.735, 9.194, 8.747], [1.529, 8.623, 11.365], [6.748, 2.186, 5.203], [0.325, 0.658, 10.728], [2.865, 2.581, 6.206], [6.34, 3.605, 7.313], [8.898, 7.745, 6.127], [1.711, 3.65, 5.769], [1.023, 4.974, 6.38], [5.766, 0.5, 6.969], [4.357, 6.747, 10.474], [8.229, 4.704, 11.803], [5.43, 6.338, 5.844], [4.28, 2.982, 5.566], [7.593, 2.42, 10.55], [6.027, 9.98, 8.219], [9.657, 0.68, 7.899], [10.119, 3.026, 11.334], [5.428, 6.012, 7.459], [2.886, 7.628, 7.695], [1.308, 4.886, 7.982], [4.873, 2.259, 11.803], [1.925, 6.381, 9.89], [9.919, 5.189, 6.188], [6.634, 0.278, 9.451], [0.34, 5.224, 12.651], [6.574, 5.019, 8.096], [10.076, 2.051, 8.694], [5.82, 3.424, 5.772], [1.741, 2.805, 10.011], [7.128, 0.884, 10.843], [3.791, 2.22, 12.992], [1.855, 5.835, 12.824], [6.456, 7.503, 5.415], [4.208, 2.173, 10.306], [10.097, 5.279, 10.093], [7.07, 8.876, 7.629], [1.824, 7.386, 12.344], [7.062, 3.904, 10.987], [6.616, 4.734, 9.672], [9.831, 4.592, 11.542], [3.352, 1.918, 14.524], [9.698, 10.013, 10.538], [3.097, 2.569, 7.805], [2.08, 8.963, 5.609], [1.762, 10.338, 6.44], [2.645, 7.499, 6.091], [8.332, 1.097, 7.089], [2.472, 10.2, 7.883], [7.482, 9.965, 5.269], [10.321, 6.966, 8.139], [2.46, 8.9, 10.091], [4.007, 6.961, 5.401], [0.634, 5.892, 9.045], [4.477, 1.05, 15.292], [2.395, 1.121, 5.685], [9.397, 9.976, 8.947], [3.622, 4.557, 9.435], [0.201, 0.15, 6.769], [9.241, 6.435, 7.018], [7.943, 5.784, 7.709], [0.294, 2.16, 10.167], [3.154, 8.936, 8.617], [10.436, 8.646, 11.008], [3.177, 2.978, 9.351], [5.884, 4.93, 5.117], [6.602, 4.044, 22.701], [6.604, 7.545, 22.695], [9.129, 0.551, 22.895], [1.2, 7.612, 20.622], [9.126, 7.549, 22.892], [5.345, 0.544, 24.278], [3.844, 9.177, 19.314], [10.595, 4.047, 24.29], [3.875, 7.541, 22.886], [1.597, 2.623, 18.786], [5.554, 1.943, 20.062], [1.354, 0.557, 22.697], [7.327, 7.34, 18.714], [2.385, 5.993, 20.934], [5.346, 4.043, 24.284], [6.996, 0.5, 20.532], [4.304, 9.687, 15.859], [6.635, 2.296, 24.658], [8.879, 2.237, 14.496], [1.351, 4.045, 22.707], [10.595, 7.548, 24.279], [6.038, 7.433, 17.018], [8.716, 5.788, 19.142], [4.196, 2.29, 24.713], [2.383, 7.7, 18.999], [2.447, 9.135, 16.674], [1.387, 9.299, 24.641], [5.689, 8.429, 15.393], [2.763, 9.295, 23.174], [1.353, 7.543, 22.697], [3.879, 0.548, 22.888], [4.196, 9.292, 24.699], [8.346, 10.287, 18.884], [1.573, 0.722, 20.576], [6.463, 3.77, 20.56], [9.296, 3.915, 19.408], [9.445, 5.803, 24.712], [10.598, 0.549, 24.282], [6.606, 0.555, 22.699], [2.759, 2.295, 23.187], [10.013, 8.718, 17.556], [6.634, 9.296, 24.646], [4.812, 7.262, 19.909], [8.011, 5.797, 23.184], [3.711, 2.619, 19.182], [9.126, 4.048, 22.904], [5.5, 9.606, 20.415], [4.196, 5.798, 24.71], [3.499, 5.9, 19.234], [8.014, 9.299, 23.182], [3.103, 0.531, 19.087], [4.322, 6.524, 17.289], [6.6, 7.758, 20.587], [10.045, 6.754, 20.089], [5.344, 7.542, 24.274], [2.759, 5.792, 23.186], [9.448, 9.298, 24.71], [3.255, 5.062, 16.049], [1.385, 5.799, 24.658], [8.011, 2.299, 23.189], [7.886, 9.234, 21.139], [10.266, 1.539, 20.314], [2.485, 9.335, 21.051], [7.777, 2.3, 21.082], [7.414, 5.723, 20.848], [7.56, 6.537, 15.969], [2.022, 0.866, 14.383], [5.082, 9.196, 17.732], [9.447, 2.297, 24.718], [6.635, 5.796, 24.65], [1.387, 2.294, 24.661], [3.875, 4.044, 22.901], [0.944, 8.086, 16.316], [1.996, 9.894, 13.886], [1.757, 9.924, 12.38], [9.705, 2.986, 16.83], [8.991, 6.061, 15.895], [10.311, 2.487, 18.692], [6.751, 4.369, 18.36], [5.184, 2.556, 17.611], [3.329, 9.217, 14.134], [1.71, 6.468, 16.604], [5.381, 4.569, 16.134], [2.841, 5.064, 11.726], [6.1, 3.652, 17.11], [2.546, 5.697, 14.251], [3.1, 4.348, 17.996], [8.764, 3.128, 15.632], [8.94, 4.663, 15.144], [0.87, 9.114, 14.599], [2.787, 2.217, 21.051], [4.574, 4.325, 20.124], [3.305, 5.752, 10.386], [7.295, 3.014, 16.302], [10.693, 9.52, 19.78], [9.93, 7.033, 15.216], [9.798, 9.912, 18.561], [10.405, 0.631, 17.851], [2.92, 3.206, 15.355], [9.514, 5.781, 17.303]]}, "run_times": ["melt and quench of 2 cells with the learned potential PET-MAD, 64 runs (172 atoms): 2,113 to 5,304 s each on 4 vCPUs (AMD EPYC, Intel Xeon).", "r²SCAN relaxation, 128 runs (172 atoms): 117 to 1,075 s each on 16 vCPUs (AMD EPYC, Intel Xeon).", "HSE06 single point, 4 runs (172 atoms): 440 to 732 s each on 16 vCPUs (AMD EPYC, Intel Xeon)."]}